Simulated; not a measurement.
{"film": "amorphous In–Ga oxide (In:Ga = 1:1)", "defect": "an oxygen vacancy", "series": "Oxygen vacancies in amorphous In–Ga oxide (In:Ga = 1:1), from site to site", "method": "Plane-wave PAW DFT in our DFT code, at the one k-point (¼, ¼, ¼) and at the film's own fixed lattice. r²SCAN found the structures, with the middle of a smooth cutoff at 330 eV in the searches and then at 540 eV. HSE06, DD-PBE0 and HISS are single points at those structures, at 510 eV. DD-PBE0 has 1/ε∞ = 0.275 of exact exchange, by the film's calculated ε∞, and HISS is a double range-separated hybrid. An even number of electrons was relaxed without spin, and then tested for a lower magnetic state in r²SCAN, but in the hybrids only at saddles with a narrow gap. \"HSE06, relaxed\" is no single point, but has each structure converged again in HSE06. At each charge DFT relaxed starting structures about the site, and for a full shell that stayed there a learned potential proposed more. The lowest form at the site was taken, which needn't be the lowest in the cell. Where hops were searched, it then settled, step by step, into any lower minimum that it reaches with its electrons kept, either over less than 0.2 eV or, if that minimum is no hop away, by a way no higher than its lowest hop. Values are for the settled form unless they say otherwise. A vacancy lies at that O site of the perfect film which is left over when all O are matched to those by the least movement, so it can move while trapped electrons stay on some of the same metals. An ionised one often settles at another site, and its main level then includes that move. Annealing, which wasn't done, would let an ionised one find lower sites and the glass close up further about it, and so raise its levels. A formation energy has the Fermi level at the conduction edge, counts O from ½O₂ and H from ½H₂ at rest, and has Kumagai and Oba's correction for a charge's images. A level (q/q′) is the Fermi level at which those charges tie. Levels are counted from the same method's conduction edge in the perfect cell, with its atoms at rest, so a negative one is in the gap and a positive one in the band. That edge is at Γ, from a 2×2×2 mesh. Electrons that spread over more than a quarter of the atoms are the band's, and give no value. Atoms' shares and charges, lengths and harmonic wavenumbers are r²SCAN's. A free energy adds the ideal gas and three modes for each atom that comes or goes, and no other change in the film's vibrations or edges. To see whether the glass itself had relaxed, each full shell's form was undone, with any missing O put back in the best of up to 25 holes. A form one hop away wasn't, and may include such a gain. It's the end of one of the lowest few hops, and others may end lower. In, Ga and Zn count as bonded to O within 2.65, 2.35 and 2.5 Å, and to H within 2.45, 2.2 and 2.25. A bond to O is broken or made if it passes that by 0.15 Å on both sides. Coordinates are in Å from the O, the vacant site, the H or the middle of two H.", "film's_making": "The film is modelled by 8 cubic, periodic and stoichiometric cells of 180 atoms, with no surface and no hydrogen of their own. A learned potential cooled each from a melt, at 10 K/ps from 1,900 to 700 K, at no pressure. r²SCAN relaxed the cells to zero pressure, though a cube keeps a shear stress of about 1 GPa, and aged them: it put a vacancy (neutral, and +2) or a proton at each O, or a hydride beside each metal atom, relaxed, undid that and relaxed again, and kept any form that was over 0.04 eV lower with no O–O or metal–metal bond. A wider search can still find lower ones. A sputtered or ALD film isn't made so, and its structure may differ.", "known_errors": "At 34 sites r²SCAN's search was repeated with twice the effort and another seed. Of their 60 forms, 49 kept their energy within 0.05 eV. Seven came out lower, by up to 0.4 eV (about 30% of r²SCAN's gap), and four higher, by up to 0.75. Forms in five compositions were relaxed again in cells eight times as large, in r²SCAN at the lower cutoff and with no new search. Some bare vacancies then gave their electrons to the band, and fell by 0.4 to 1.5 eV (30% of r²SCAN's gap or more), so the small cell can hold forms that a film wouldn't. They were all three neutral ones whose filled level lay within 0.3 eV of the conduction edge, three of 13 from there to 0.7, and seven of nine at +1 within 0.6, but none of 13 deeper forms. With electrons kept at the defect, 39 levels moved by 0.05 eV (root mean square; 4% of that gap), and 81 formation energies by 0.06, but 20 others, in which more than five atoms move over 0.5 Å, by 0.18 (15%). At the same structures, 16 r²SCAN levels differed in VASP by 0.04 eV, and 40 formation energies by 0.07 (root mean squares; 3 and 5% of the gap). From each method's conduction edge, 29 levels lay on average 0.57 eV higher in r²SCAN than in the RPA with G₀W₀'s edge, and 0.40 higher in HSE06 (19 and 14% of G₀W₀'s gap). DD-PBE0's and HISS's differed from the RPA's by 2 and 5% of it (root mean squares), though their gaps are 17% wider. Where the ionised vacancy barely stays at its site, how far it settles depends on the search. ", "lab_check": "We found no measured thermodynamic level or formation energy of this defect in an amorphous film, so those and their trends with composition are unchecked. In crystalline ZnO, each method makes the vacancy deep, with no stable +1 charge, as is observed. Its filled level's depth there was 32% (1.0 eV) less than its absorption peak's energy in HSE06, which misses our bar of 0.8 eV, and 9 to 11% less in DD-PBE0 and HISS. With no bar set, 53 neutral vacancies' filled levels in amorphous InGaZnO₄ were compared with the mean optical depths of states in two sorts of transistor, which were put down to vacancies only by comparison with DFT. On average HSE06's were 17 and 31% too shallow, DD-PBE0's 36 and 13% too deep, and HISS's within 15%. HSE06's gap of amorphous InGaZnO₄ is 21% under measured ones, and DD-PBE0's and HISS's are 8 to 9% over.", "cell": {"atoms": "In36 Ga36 O108", "side_Å": 13.23, "film's_density_g/cm³": 6.02}, "site": "cell 6, site 122 (In3Ga), an O that was chosen at random, apart from its cell's others", "that_O_in_the_perfect_film": {"its_metals_(and_how_many_O_each_has)": "Ga at 2.08 Å (5 O), In at 2.08 Å (5 O), In at 2.11 Å (6 O), In at 2.26 Å (6 O)", "Bader_charge_e": -1.29, "electron's_potential_energy_over_the_mean_at_O_eV": 0.07, "atoms_within_3.5_Å_xyz": "O 0.00 0.00 0.00; Ga 1.29 0.80 1.42; In 1.06 -0.04 -1.79; In -1.86 0.42 0.91; In 0.47 -2.07 0.77; O 2.24 -0.68 0.68; O -0.37 1.45 2.13; O -1.54 -1.77 1.69; O 2.09 2.17 0.45; O -2.95 -0.92 -0.32; O 1.21 -2.22 -1.83; O -2.44 1.82 -0.83; O -0.45 -0.78 -3.18; O 0.17 1.69 -2.86; O 0.67 -1.59 2.93; Ga -1.11 2.67 -1.79"}, "cell's_gap_eV": {"r²SCAN": 1.8, "HSE06": 2.84, "DD-PBE0": 3.78, "HISS": 3.79, "HSE06, relaxed": 2.9}, "calculated_static_permittivity_in_the_correction": 12.9, "charges": [{"charge": "+2", "starting_structures": "22, of which 22 went to another place or bonding", "has_settled_at_another_O_site": {"its_metals_(and_how_many_O_each_has)": "Ga at 1.88 Å (4 O), In at 2.23 Å (6 O), In at 2.26 Å (5 O), In at 2.35 Å (6 O)", "Bader_charge_e": -1.32, "electron's_potential_energy_over_the_mean_at_O_eV": 0.09}, "from_the_chosen_site_Å": 5.17, "film's_change": {"furthest_move": "O by 2.65 Å", "move_over_0.5_Å": "5 O, 2 In and 4 Ga", "bonds_broken": "5 In–O and 5 Ga–O", "bonds_made": "6 In–O and 2 Ga–O"}, "atoms_within_3.5_Å_xyz": "O 1.25 -1.43 0.31; O 0.94 1.95 -0.26; In 2.20 0.05 -0.84; In -0.93 2.12 0.57; O -2.25 0.91 -0.32; Ga 0.63 -1.31 2.05; In -2.14 -1.04 -1.07; O 1.21 -1.15 -2.31; O 1.36 0.30 2.50; O -1.21 1.28 2.42; O -1.01 -2.75 -0.94; Ga 0.88 -2.87 -0.91; O -1.11 -1.69 2.58; O -1.71 -0.06 -2.96", "formation_energy_eV": {"r²SCAN": 2.46, "HSE06": 2.46, "DD-PBE0": 3.27, "HISS": 3.22, "HSE06, relaxed": 2.51}, "of_which_the_images'_correction_in_r²SCAN_eV": 0.38}, {"charge": "+1", "starting_structures": "3, of which 3 gave electrons to the conduction band", "no_form": "r²SCAN found none here, and the hybrids weren't tried."}, {"charge": "0", "starting_structures": "34, of which 9 gave electrons to the conduction band", "trapped_electrons": {"of_the_highest_filled_level": "In with 5 O has 24% (and gains 0.69 e), In with 5 O has 9% (and gains 0.27 e), In with 5 O has 4% (and gains 0.15 e)", "closest_of_those_metals": "In–In at 3.25 Å, against 3.33 in the perfect film"}, "film's_change": {"furthest_move": "In by 0.34 Å"}, "atoms_within_3.5_Å_xyz": "In 0.85 -0.02 -1.52; In -1.75 0.43 0.83; O 2.04 -0.60 0.73; In 0.47 -2.12 0.93; Ga 1.49 0.95 1.63; O -0.27 1.40 2.10; O -1.51 -1.72 1.72; O -2.87 -0.92 -0.36; O -2.42 1.82 -0.84; O 2.17 2.27 0.55; O 1.28 -2.17 -1.96; O -0.61 -0.76 -3.11; O 0.15 1.70 -2.89; Ga -1.10 2.69 -1.82; O 0.68 -1.59 3.04", "trapped_electrons'_Kohn–Sham_level_eV": {"r²SCAN": -0.37, "HSE06": -0.8, "DD-PBE0": -1.59, "HISS": -1.17, "HSE06, relaxed": -1.04}, "formation_energy_eV": {"r²SCAN": 3.74, "HSE06": 3.55, "DD-PBE0": 3.63, "HISS": 4.07, "HSE06, relaxed": 3.52}}], "level_(+2/0)_from_the_conduction_edge_eV": {"r²SCAN": 0.64, "HSE06": 0.54, "DD-PBE0": 0.18, "HISS": 0.42, "HSE06, relaxed": 0.5}, "stable_charge_at_the_conduction_edge,_before_any_hop": {"r²SCAN": "+2", "HSE06": "+2", "DD-PBE0": "+2", "HISS": "+2", "HSE06, relaxed": "+2"}, "those_methods_agree_on_it": true, "notes": ["At charge +2, the film doesn't go back once the defect is undone, but in r²SCAN stays 0.16 eV over where it began.", "At charge 0, r²SCAN's search found a way under 0.2 eV high on which it gives electrons to the conduction band."], "note_on_the_runs": "A run of rough relaxations has up to four, with the time of all and the steps of the longest.", "run_times": ["rough r²SCAN relaxations of a search, in our DFT code, 33 runs (179 to 180 atoms): 53 to 903 s each on 8 vCPUs (AMD EPYC, Intel Xeon).", "relaxations with a learned potential, and not DFT (179 atoms): 4 s on one shared H100.", "r²SCAN relaxation and single point, in our DFT code, 4 runs (179 to 180 atoms): 181 to 306 s each on 8 vCPUs (AMD EPYC).", "single points in HSE06, DD-PBE0, HISS, with the search for lower states, in our DFT code, 3 runs (179 to 180 atoms): 42 to 57 s each on one H200.", "HSE06 relaxation and single point, in our DFT code, 3 runs (179 to 180 atoms): 21 to 28 s each on one H200.", "rough r²SCAN relaxations of a search, in our DFT code (179 atoms): 441 s on 4 vCPUs (AMD EPYC).", "the molecule O₂ in each method, in our DFT code (2 atoms): 256 s on 8 vCPUs (AMD EPYC).", "r²SCAN force constants by finite differences, in our DFT code (180 atoms): 214 s on 8 vCPUs (AMD EPYC).", "single points in r²SCAN, HSE06, DD-PBE0, HISS, with the search for lower states, in our DFT code (180 atoms): 139 s on one H200.", "single points in HSE06, with the search for lower states, in our DFT code (180 atoms): 39 s on one H200."]}